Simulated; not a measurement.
{"formula": "Ni8Rh2Zn", "space_group": "C2/m", "property": "magnetocrystalline anisotropy and orbital moments", "method": {"name": "r²SCAN with spin–orbit coupling, in the projected form, by second variation, summed by tetrahedra, without the spins' canting", "program": "dft", "known_error": "On 20 ferromagnetic metals in our tests, given their measured structures and orders, it had the measured easy direction for 16 and the anisotropy constant within a factor of two for 10, but another order can reverse its sign. r²SCAN has no unique form for spins that can tilt. On 60 random magnets with small cells, in the DFT code but with smearing, older PAW data and coarser k-meshes, the spin–orbit part in its multicollinear form, which we trust less, differed from the projected form's by a median of 21%, and had the other sign for 6."}, "notes": ["The anisotropy is for 0 K, and includes the dipolar energy. We haven't tested the orbital moments against measurements.", "An element's sites are numbered as they come in the structure.", "The remaining notes are on the crystal's structure and ground state.", "r²SCAN can give a metal moments that are too large, or that the real one lacks, and can choose the wrong order."], "caution": "Some of these results are doubtful; see the notes after them.", "structure": {"cell": {"a": 12.851, "b": 3.582, "c": 5.667, "beta": 105.63}, "sites": [["Ni", "4i", 0.0877, 0, 0.4554], ["Ni", "4i", 0.1804, 0, 0.9121], ["Ni", "4i", 0.3657, 0, 0.821], ["Ni", "4i", 0.4554, 0, 0.2764], ["Rh", "4i", 0.2741, 0, 0.3563], ["Zn", "2a", 0, 0, 0]], "relaxed_in": "r²SCAN", "starting_structure": "a calculated one from the Alexandria database"}, "values": {"anisotropy_constant_MJ_per_m3": 0.11, "anisotropy_energy_meV_per_magnetic_atom": 0.0085, "easy_axis": "[0.19 0 1]", "hard_axis": "b", "direction_is_clear_of_the_k_point_error": false, "spin_magnetisation_T": 0.66, "orbital_moments_μB": {"spins along [0.19 0 1]": {"Ni1": 0.052, "Ni2": 0.055, "Ni3": 0.052, "Ni4": 0.045, "Rh": 0.055}, "spins along [1 0 −0.39]": {"Ni1": 0.058, "Ni2": 0.05, "Ni3": 0.043, "Ni4": 0.055, "Rh": 0.058}}}, "ground_state": {"method": "r²SCAN", "program": "dft", "energy_above_hull_meV_per_atom": 49, "magnetic_order": "ferromagnetic"}, "notes_on_the_results": {"notes": ["Spin–orbit coupling is added to the collinear state by second variation. In r²SCAN the spin moments within atomic spheres are Ni1 0.83, Ni2 0.80, Ni3 0.72, Ni4 0.73, Rh 0.77, Zn −0.04 μB. The magnetic atoms are taken to be those of Ni1, Ni2, Ni3, Ni4 and Rh.", "The easiest direction comes out as [0.19 0 1]. Spins along [1 0 −0.39] cost 0.0085 meV per magnetic atom more, and along b, the hardest, 0.0443. The barrier between the first two is K = 0.109 MJ/m³, to within about 0.062 from the k-points and how they are summed. K is too near its error, so which direction is easier isn't settled.", "In meV per magnetic atom, the energy along [1 0 −0.39] less that along [0.19 0 1] is made of +0.0085 from spin–orbit coupling in second variation with smearing, +0.0000 from removing the smearing and +0.0000 from the dipolar fields between the atoms (without a sample's shape). Half the change in each element's spin–orbit energy is Ni −0.0070, Rh +0.0160, Zn −0.0008. That splits what two elements cause together equally between them, and would add up to the first part if second order were exact.", "Orbital moments are means over a site's atoms, projected on orthogonalised (Löwdin) atomic orbitals, in second variation, and positive where parallel to the atom's spin.", "The anisotropy field 2|K|/M would be 0.42 T and the hardness 0.56, but no field, magnetic hardness or energy product is given as a value, since K's sign isn't settled.", "The dipolar part is summed over the spin density of the run without spin–orbit coupling. It leaves out each atom's field on itself, taking an atom to be all the points that lie nearest to it.", "In its projected form, r²SCAN sees the spin density only along the direction that is being tested, so a tilt of the spins away from that direction has no exchange field. Symmetry lets the spins cant when they lie along some of these directions. The projected form leaves out the energy of that canting, which can exceed the whole anisotropy, and reverse its sign.", "The finest k-mesh has 2,688 points. The directions' energies are summed on it by tetrahedra, which have no smearing but converge more slowly with the k-mesh. The density, the spin and orbital moments and the elements' shares have a Gaussian smearing of 0.1 eV. The PAW data and the cutoff, of 528 eV, are the defaults of the DFT code.", "The remaining notes are on the crystal's structure and ground state.", "The ground state leaves out spin–orbit coupling, which is strong on Rh, and can change or remove the moments, and with them the order and any gap."]}, "run_times": {"this_property": ["r²SCAN single point (11 atoms, 336 k-points, spin-polarised): 30 s on 8 vCPUs (Intel Xeon).", "NumPy and SciPy, dipolar sum over the spin density: 4 s on 8 vCPUs (Intel Xeon).", "r²SCAN single point with force-theorem magnetic anisotropy, continued from the converged state (11 atoms, 336 k-points, 2,688-point k-mesh for the non-self-consistent bands, spin-polarised): 6.7 min on 8 vCPUs (Intel Xeon).", "Together these used 58 vCPU-minutes."]}}